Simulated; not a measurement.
{"formula": "V0.762Ti0.238Te2", "space_group": "C2/m", "property": "random alloy", "of": {"alloy": "V1-xTixTe2", "x": 0.238}, "method": {"name": "r²SCAN+rVV10 on a special quasirandom cell of 63 atoms, at 0 K and without the entropy of mixing", "program": "The DFT code, and icet 4.0 for the arrangement", "known_error": "We have no test on such alloys, and in our tests on eight alloys of two metals, the mixing energy missed the measured or fitted one by 17 meV per atom on average, and by 48 in Cu–Au."}, "notes": ["In our tests on metals, r²SCAN made strong magnets' moments 14% too large on average, and gave moments to many that have no magnetic order, which can also shift a mixing energy.", "Without a U, r²SCAN's gap in a compound with moments on an open d shell can be several times too narrow, or missing.", "The distances are means over each shared site's 6 nearest atoms.", "The formation energy is relative to ω-Ti (lower in r²SCAN+rVV10 than its usual form), bcc V and trigonal Te."], "structure": {"cell": {"a": 6.428, "b": 3.743, "c": 6.544, "beta": 90.03}, "sites": [[{"V": 0.762, "Ti": 0.238}, "2a", 0, 0, 0], ["Te", "4i", 0.334, 0, 0.7453]], "relaxed_in": "r²SCAN+rVV10", "starting_structure": "one between the relaxed VTe2 and TiTe2, both begun in the structure of VTe2, which is a calculated one from the Materials Project"}, "values": {"mixing_energy_meV_per_atom": -3.9, "interaction_parameter_eV_per_shared_site": -0.065, "formation_energy_eV_per_atom": -0.543, "net_spin_moment_μB_per_atom": 0.37, "mean_sizes_of_spin_moments_in_atomic_spheres_μB": {"Ti": 0.1, "V": 1.63, "Te": 0.11}, "density_g_per_cm3": 6.44, "volume_Å3_per_atom": 26.24, "volume_above_vegards_law_percent": 0.1, "mean_nearest_neighbour_distances_Å": {"V–Te": 2.72, "Ti–Te": 2.75}}, "ground_state": {"method": "r²SCAN+rVV10", "program": "dft", "energy_above_hull_meV_per_atom": 71}, "notes_on_the_results": {"notes": ["Among measured and predicted phases the hull is of VTe2 (Pa-3) and TiTe2 (P-3m1), and lies 75 meV per atom below the end members in this structure, from which the mixing energy is taken.", "The mixing energy takes the end members on the cell's own k-points, and would be −4.1 meV per atom with them on their usual meshes. In our tests on small cells of metals, the k-points left errors of up to 4 meV per atom in the mixing energy.", "The cell's spins were started in the ferromagnetic order that was found for VTe2. No other start was tried, so a lower state may exist, and a real alloy's spins may be disordered. The mixing energy is taken from each end member's own lowest state, which for TiTe2 has no moments.", "The structure is the supercell's average, in VTe2's symmetry, and the atoms lie up to 0.27 Å from its sites. A learned potential took the relaxation's first steps, and DFT finished it."]}, "run_times": {"this_property": ["r²SCAN+rVV10 single point, 2 runs (spin-polarised): 12 s (3 atoms, 196 k-points) and 12 s (6 atoms, 324 k-points, light settings) on 4 vCPUs.", "r²SCAN+rVV10 relaxation, 5 runs (spin-polarised): from 6 s (3 atoms, 576 k-points, 2 steps) to 1.9 min (12 atoms, 112 k-points, 10 steps) on 4 vCPUs, summing to 3.2 min.", "r²SCAN+rVV10 relaxation, 4 runs (spin-polarised): from 16 s (6 atoms, 560 k-points, 6 steps) to 1.7 min (12 atoms, 288 k-points, 5 steps) on 16 vCPUs (AMD EPYC), summing to 2.9 min.", "r²SCAN+rVV10 relaxation, 3 runs (6 atoms, spin-polarised): from 4 s (224 k-points, 6 steps) to 6 s (224 k-points, 12 steps) on one H100 GPU, summing to 16 s.", "r²SCAN+rVV10 single point, 18 runs: from 4 s (3 atoms, 648 k-points, light settings) to 67 s (6 atoms, 1,620 k-points, spin-polarised) on 4 vCPUs, summing to 4.4 min.", "r²SCAN+rVV10 single point, 2 runs (12 atoms, 216 k-points, spin-polarised, light settings): 3 s each on one H100 GPU.", "r²SCAN+rVV10 single point (12 atoms, 216 k-points, spin-polarised, light settings): 7 s on 16 vCPUs (AMD EPYC).", "r²SCAN+rVV10 single point with band energies (3 atoms, 2,916 k-points, bands at 727 k-points, spin-polarised): 23 s on 16 vCPUs (Intel Xeon).", "r²SCAN+rVV10 single point with density of states (3 atoms, 2,023 k-points, spin-polarised): 33 s on 16 vCPUs (Intel Xeon).", "r²SCAN+rVV10+SOC single point with density of states (3 atoms, 2,023 k-points): 2.0 min on 16 vCPUs (AMD EPYC).", "The learned potential PET-MAD, first guess at the structure, which DFT may not use (3 atoms): 12 s on 4 vCPUs (AMD EPYC).", "r²SCAN+rVV10 single point, 4 runs (3 atoms): from 6 s (108 k-points, spin-polarised) to 11 s (540 k-points, spin-polarised, light settings) on 4 vCPUs (AMD EPYC), summing to 32 s.", "r²SCAN+rVV10 single point, 3 runs: from 30 s (3 atoms, 1,512 k-points) to 9.6 min (63 atoms, 72 k-points, spin-polarised) on 16 vCPUs, summing to 11 min.", "r²SCAN+rVV10 relaxation, 3 runs: from 10 s (3 atoms, 432 k-points, 7 steps) to 16 min (63 atoms, 36 k-points, spin-polarised, 6 steps) on 16 vCPUs (AMD EPYC), summing to 16 min.", "r²SCAN+rVV10 single point with band energies (3 atoms, 540 k-points, bands at 727 k-points): 7 s on 16 vCPUs (Intel Xeon).", "The learned potential PET-OMat, relaxations of the shaken end members, with the choice of their supercell (63 atoms): 35 s on 4 vCPUs (Intel Xeon).", "icet and the learned potential PET-OMat, search for a special quasirandom structure, and its relaxation to start DFT from (63 atoms): 39 s on 4 vCPUs (AMD EPYC).", "r²SCAN+rVV10 relaxation, unconverged (63 atoms, 36 k-points, spin-polarised, 6 steps): 18 min on 16 vCPUs (AMD EPYC).", "Together these used 14 vCPU-hours and 22 s of an H100.", "Of these, the runs added for a random alloy's supercell (methods run: r²SCAN+rVV10, a learned potential) used 14 vCPU-hours and 22 s of an H100.", "A calculation may also rest on runs that weren't added for it.", "Its runs, timed or not, include those on its pure end members."]}}